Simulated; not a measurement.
{"formula": "PrPdPb", "space_group": "P-62m", "property": "Bader charges", "method": {"name": "r²SCAN, with Bader's analysis of the density", "program": "our DFT code", "known_error": "In our tests on ten compounds of lanthanides with 4f in the core, our DFT code's charge on the lanthanide was 0.03 to 0.08 e higher than VASP's, and no other element's differed by more."}, "notes": ["Sites are numbered by element in the order of the structure's list, and are given only where an element's atoms differ by 0.05 e or more.", "A Bader charge is not an oxidation state: in a salt it's usually smaller, and in an alloy it also counts how the atoms share the space.", "Our own script averages the atoms' charges, and gives any maximum of the density on a bond between two like atoms of a non-metal or metalloid to those atoms.", "Electrons between the atoms, as in an electride, count as an atom's unless the density has a maximum there.", "The values leave out spin–orbit coupling.", "The remaining notes are on the crystal's structure and ground state.", "Pr is calculated as trivalent, with its 4f electrons held in the core, so their moment and levels are left out. Its PAW file is pslibrary's, regenerated with an added f projector that was set by agreement with VASP.", "The ground state's values with spin–orbit coupling are our DFT code's without it, plus the changes that VASP finds in r²SCAN, since our DFT code can't add it with our PAW files that hold 4f electrons in the core."], "caution": "The crystal's structure or ground state is in some doubt; see the notes after the results.", "values": {"mean_charges_e": {"Pr": 1.49, "Pd": -1.07, "Pb": -0.42}, "charges_of_unlike_sites_e": {"Pd1": -0.79, "Pd2": -1.21}, "mean_basin_volumes_Å3": {"Pr": 21.6, "Pd": 24.1, "Pb": 27.6}}, "structure": {"cell": {"a": 7.821, "c": 4.152}, "sites": [["Pr", "3f", 0.4083, 0, 0], ["Pd", "1a", 0, 0, 0], ["Pd", "2d", "1/3", "2/3", 0.5], ["Pb", "3g", 0.7435, 0, 0.5]], "relaxed_in": "r²SCAN", "starting_structure": "a calculated one from the Materials Project"}, "ground_state": {"method": "r²SCAN", "program": "our DFT code", "energy_above_hull_meV_per_atom": 0, "magnetic_order_without_4f_moments": "none"}, "notes_on_the_results": {"notes": ["The remaining notes are on the crystal's structure and ground state.", "Learned potentials relaxed some other structures of this formula and put them higher, and DFT didn't calculate them, so one may still be lower."]}, "run_times": {"this_property": ["Our DFT code, r²SCAN single point with Bader charges (9 atoms, 588 k-points): 50 s on 4 vCPUs (AMD EPYC)."]}}